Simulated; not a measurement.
{"formula": "InGa3N4", "space_group": "P-43m", "property": "band gap", "method": {"name": "HSE06, without phonons or spin–orbit coupling, but for the values that name the coupling", "program": "dft", "known_error": "In our tests on 150 semiconductors to which it gave 1 to 4 eV, HSE06 missed the measured gap by 0.3 eV on average, and was up to about 1 eV too narrow in ionic ones."}, "structure": {"cell": {"a": 4.623}, "sites": [["In", "1a", 0, 0, 0], ["Ga", "3c", 0, 0.5, 0.5], ["N", "4e", 0.2645, 0.2645, 0.2645]], "relaxed_in": "r²SCAN", "starting_structure": "a calculated one from the Alexandria database"}, "values": {"band_gap_eV": 2.14, "gap_type": "direct", "valence_top_at": "Γ", "conduction_bottom_at": "Γ", "least_direct_gap_eV": 2.14, "band_gap_with_spin_orbit_eV": 2.13}, "measured": ["Measured on In0.25Ga0.75N (alloy, wurtzite, P63mc): band gap 2.71 eV (film, spectroscopic ellipsometry).", "Measured on InGa3N4 (alloy, P63mc): band gap 2.55 eV (film, 105 nm, 295 K, optical transmission)."], "ground_state": {"method": "r²SCAN", "program": "dft", "energy_above_hull_meV_per_atom": 55, "band_gap_eV": 1.37, "magnetic_order": "none"}, "notes_on_the_results": {"notes": ["The gap with spin–orbit coupling is HSE06's, less the 0.01 eV that the coupling takes from the gap in r²SCAN on this structure."]}, "run_times": {"this_property": ["HSE06 single point (8 atoms, 128 k-points): 8 s on 16 vCPUs (Intel Xeon).", "r²SCAN+SOC single point with band energies (8 atoms, 5×5×5 k-mesh, with a search for the band edges over many further k-points): 9 s on 16 vCPUs (AMD EPYC).", "Together these used 4.5 vCPU-minutes.", "Of these, the runs added for a study of the band edges with spin–orbit coupling (methods run: r²SCAN+SOC) used 2.4 vCPU-minutes.", "A calculation may also rest on runs that weren't added for it."]}}